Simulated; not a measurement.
{"formula": "RbPtPaTe3", "space_group": "Cmcm", "property": "magnetic ground state among collinear orders", "method": {"name": "r²SCAN+rVV10", "program": "dft", "known_error": "On compounds of Ce, Yb and the actinides in our tests, it told rightly whether a magnet has a net moment or is an antiferromagnet in 29 of 41, and gave moments to 30 of 43 that have no magnetic order. Its competing phases and elements may have used any of our builds. Put on one zero, their energies agreed within 0.13 meV per atom in nine of ten, but about one magnetic run in fifty ended in another state."}, "notes": ["The values leave out spin–orbit coupling.", "Few compounds of Pa have been made, so a missing competing phase is likelier than usual.", "The ground state's two gaps alone don't show whether spin–orbit coupling has inverted the bands.", "Without spin–orbit coupling, a narrow gap in r²SCAN+rVV10 of a compound of Sb, Te, Hg or Tl can be too wide as well as too narrow.", "With spin–orbit coupling a gap in r²SCAN+rVV10 is usually too narrow, unless the bands are inverted, so it needn't be nearer the real one than the gap without."], "values": {"magnetic_order": "none", "kind_of_order_is_decided_in_this_method": true, "net_moment_μB_per_formula_unit": 0.0}, "structure": {"cell": {"a": 4.247, "b": 16.45, "c": 10.902}, "sites": [["Rb", "4c", 0, 0.2502, 0.25], ["Pt", "4c", 0, 0.5259, 0.25], ["Pa", "4a", 0, 0, 0], ["Te", "4c", 0, 0.927, 0.25], ["Te", "8f", 0, 0.3722, 0.5579]], "relaxed_in": "r²SCAN+rVV10", "starting_structure": "a calculated one from the Alexandria database"}, "ground_state": {"method": "r²SCAN+rVV10", "program": "dft", "energy_above_hull_meV_per_atom": 24}, "notes_on_the_results": {"notes": ["No lower state came from starting with parallel or opposed spins."]}}